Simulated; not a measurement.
{"formula": "Cu2MnSiSe4", "space_group": "Pmn2_1", "property": "orbital make-up of the electronic states", "method": {"name": "r²SCAN, with Löwdin's projections of the states", "program": "our DFT code", "known_error": "In our tests on 61 crystals, our DFT code and VASP agreed within 0.05 eV on a centre and 1 point on a share nine times in ten, but another choice of orbitals often changes a share by 10 to 60% of itself, and typically moves a centre by 0.1 eV, or by 0.3 for an early metal's d and 0.7 for a metal's p."}, "notes": ["Our DFT code projects the states on free atoms' orbitals, made orthogonal by Löwdin's method, and our own script averages over energy, so counts and shares are approximate.", "A shell's centre is the mean energy of the middle 80% of its filled states, over all its element's atoms, and its marks are the means around their 10% and 90% points. Its count includes its share of the bonds, so a formally empty shell has one too.", "Energies are from the valence-band top, and states are counted down to −12 eV, or −17 for Si 3p and Se 4p. A shell may have gaps between its marks, so its centre is a mean and needn't be a level. Weight in a distant band can pull a mark far out, and the centre too.", "The shares of the highest filled and the lowest empty state are means over any states that are degenerate with them. Those within 0.3 eV can differ, since a flatter band nearby can outweigh that state.", "The rest of the states lies in shells that aren't named, such as most elements' outer s, or in no orbital, as between the atoms. At the lowest empty state it is so large that the named shells are a poor description. Most metals' empty p shells aren't projected on, so their neighbours' counts and shares take in part of that weight.", "These states are calculated without spin–orbit coupling, which would split Se 4p.", "The remaining notes are on the crystal's structure and ground state.", "r²SCAN can choose the wrong magnetic order, or give one to a crystal that really has none."], "caution": "The crystal's structure or ground state is in some doubt; see the notes after the results.", "values": {"filled_shells": {"Cu 3d": {"electrons_per_atom": 9.8, "centre_eV": -1.76, "lower_mark_eV": -3.5, "upper_mark_eV": -0.7}, "Mn 3d": {"electrons_per_atom": 5.3, "centre_eV": -3.42, "lower_mark_eV": -4.7, "upper_mark_eV": -1.8}, "Si 3p": {"electrons_per_atom": 2.3, "centre_eV": null, "lower_mark_eV": null, "upper_mark_eV": -2.3}, "Se 4p": {"electrons_per_atom": 4.8, "centre_eV": -3.79, "lower_mark_eV": -6.1, "upper_mark_eV": -0.9}}, "shares_within_0.3_eV_of_the_valence_band_top_percent": {"Se 4p": 46, "Cu 3d": 44, "Mn 3d": 5, "Si 3p": 1, "the rest": 3}, "shares_within_0.3_eV_of_the_conduction_band_bottom_percent": {"Mn 3d": 53, "Se 4p": 16, "Si 3p": 4, "Cu 3d": 3, "the rest": 25}, "shares_of_the_highest_filled_state_percent": {"Se 4p": 48, "Cu 3d": 43, "Mn 3d": 7, "the rest": 2}, "shares_of_the_lowest_empty_state_percent": {"Mn 3d": 25, "Se 4p": 13, "Si 3p": 3, "Cu 3d": 1, "the rest": 58}}, "structure": {"cell": {"a": 7.906, "b": 6.755, "c": 6.498}, "sites": [["Cu", "4b", 0.2521, 0.1765, 0], ["Mn", "2a", 0, 0.6544, 0.0099], ["Si", "2a", 0, 0.3257, 0.5094], ["Se", "2a", 0, 0.3085, 0.1552], ["Se", "2a", 0, 0.6488, 0.6181], ["Se", "4b", 0.2343, 0.161, 0.6314]], "relaxed_in": "r²SCAN", "starting_structure": "a calculated one from the Materials Project"}, "ground_state": {"method": "r²SCAN", "program": "our DFT code", "energy_above_hull_meV_per_atom": 3, "magnetic_order": "antiferromagnetic"}, "notes_on_the_results": {"notes": ["Part of Si 3p lies far down, among the s bands, which pull its lower mark down to −13.9 eV, and can pull its centre too, which comes out at −6.81 eV, so neither is given as a value.", "The remaining notes are on the crystal's structure and ground state.", "Without a U, the gap in r²SCAN of a compound with moments on an open d shell can be several times too narrow."]}, "run_times": {"this_property": ["Our DFT code, r²SCAN single point with density of states (32 atoms, 36 k-points, 288-point k-mesh for the density of states, spin-polarised): 19 min on 16 vCPUs (AMD EPYC)."]}}